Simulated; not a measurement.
{"formula": "Mg3Rh4Ga", "space_group": "P4/mmm", "property": "electric field gradients and quadrupole couplings", "method": {"name": "r²SCAN", "program": "dft", "known_error": "In our tests on 74 crystals, 83 quadrupole couplings of various elements lay typically 10% from the measured ones, and within 25% four times in five, though small ones can be far off."}, "notes": ["The gradients are for atoms at rest. Vzz is the tensor's principal value of largest size. A coupling is the size of eQVzz/h, for the isotope's tabulated quadrupole moment Q (Stone, IAEA, INDC(NDS)-0833, 2021). A site's number counts its element's sites in the structure's order."], "caution": "Some of these results are doubtful; see the notes after them.", "structure": {"cell": {"a": 4.319, "c": 6.138}, "sites": [["Mg", "1a", 0, 0, 0], ["Mg", "1b", 0, 0, 0.5], ["Mg", "1c", 0.5, 0.5, 0], ["Rh", "4i", 0, 0.5, 0.259], ["Ga", "1d", 0.5, 0.5, 0.5]], "relaxed_in": "r²SCAN", "starting_structure": "a calculated one from the Open Quantum Materials Database"}, "values": {"sites": {"Mg1": {"Vzz_1e21_V_per_m2": 0.12, "asymmetry": 0.0, "isotope": "25Mg", "quadrupole_coupling_size_MHz": 0.571, "highest_NQR_line_MHz": 0.171}, "Mg2": {"Vzz_1e21_V_per_m2": -0.1, "asymmetry": 0.0, "isotope": "25Mg", "quadrupole_coupling_size_MHz": 0.481, "highest_NQR_line_MHz": 0.144}, "Mg3": {"Vzz_1e21_V_per_m2": 0.34, "asymmetry": 0.0, "isotope": "25Mg", "quadrupole_coupling_size_MHz": 1.63, "highest_NQR_line_MHz": 0.49}, "Rh": {"Vzz_1e21_V_per_m2": null}, "Ga": {"Vzz_1e21_V_per_m2": 0.05, "asymmetry": 0.0, "Vzz_axis": "along c", "isotope": "69Ga", "quadrupole_coupling_size_MHz": 0.19, "highest_NQR_line_MHz": 0.095}}}, "ground_state": {"method": "r²SCAN", "program": "dft", "energy_above_hull_meV_per_atom": 1, "magnetic_order": "none"}, "notes_on_the_results": {"notes": ["In 10²¹ V/m², Vzz comes out as +0.18 (asymmetry 0.06) at Rh. That isn't given as a value, since it changes much with the k-points.", "At Ga, a coarser mesh of k-points changes the gradient by 12%.", "By Löwdin's projections, Ga's p orbital along the axis of Vzz holds 0.86 electrons, and the two across it 0.84 each on average. These counts move charge from anions to cations, so they compare only between sites with like neighbours, and to about 0.03 electron. In our tests an imbalance of under 0.2 electron followed the gradient poorly.", "At Mg1, Mg2 and Mg3, a coarser mesh of k-points may change the gradient by up to a quarter, or by 0.04 × 10²¹ V/m² where it is small."]}, "run_times": {"this_property": ["r²SCAN single point with electric field gradients (8 atoms, 3,528 k-points): 12 s on 16 vCPUs (AMD EPYC).", "r²SCAN single point with electric field gradients (8 atoms, 1,694 k-points): 29 s on 4 vCPUs (AMD EPYC).", "r²SCAN single point (8 atoms, 768 k-points): 23 s on 4 vCPUs (AMD EPYC).", "Together these used 6.7 vCPU-minutes."]}}